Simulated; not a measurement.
{"formula": "NbRhZn", "space_group": "Imm2", "property": "electric field gradients and quadrupole couplings", "method": {"name": "r²SCAN", "program": "dft", "known_error": "In our tests on 74 crystals, 83 quadrupole couplings of various elements lay typically 10% from the measured ones, and within 25% four times in five, though small ones can be far off."}, "notes": ["The gradients are for atoms at rest. Vzz is the tensor's principal value of largest size. A coupling is the size of eQVzz/h, for the isotope's tabulated quadrupole moment Q (Stone, IAEA, INDC(NDS)-0833, 2021)."], "caution": "Some of these results are doubtful; see the notes after them.", "values": {"sites": {"Nb": {"Vzz_1e21_V_per_m2": -0.42, "asymmetry": 0.36, "Vzz_axis": "along c (along its bonds to Rh and Zn)", "isotope": "93Nb", "quadrupole_coupling_size_MHz": 3.26, "highest_NQR_line_MHz": 0.538}, "Rh": {"Vzz_1e21_V_per_m2": -4.46, "asymmetry": 0.04}, "Zn": {"Vzz_1e21_V_per_m2": 2.63, "asymmetry": 0.75, "isotope": "67Zn", "quadrupole_coupling_size_MHz": 7.75, "highest_NQR_line_MHz": 2.14}}}, "structure": {"cell": {"a": 2.833, "b": 3.862, "c": 8.215}, "sites": [["Nb", "2a", 0, 0, 0], ["Rh", "2a", 0, 0, 0.3261], ["Zn", "2a", 0, 0, 0.6708]], "relaxed_in": "r²SCAN", "starting_structure": "a calculated one from the Alexandria database"}, "ground_state": {"method": "r²SCAN", "program": "dft", "energy_above_hull_meV_per_atom": 90, "magnetic_order": "none"}, "notes_on_the_results": {"notes": ["By Löwdin's projections, Nb's d orbitals hold 4.53 electrons, and dxy + dx²−y² − (dxz + dyz)/2 − dz² is +0.10, with z along the axis of Vzz. These counts move charge from anions to cations, so they compare only between sites with like neighbours, and to about 0.03 electron. A positive imbalance makes Vzz more positive, but uneven p orbitals, which aren't counted, often outweigh it.", "At Rh and Zn, a coarser mesh of k-points may change the gradient by up to a quarter, or by 0.04 × 10²¹ V/m² where it is small."]}, "run_times": {"this_property": ["r²SCAN single point with electric field gradients (3 atoms, 24,000 k-points): 41 s on 16 vCPUs (Intel Xeon).", "r²SCAN single point with electric field gradients (3 atoms, 9,000 k-points): 78 s on 4 vCPUs (Intel Xeon).", "r²SCAN single point (3 atoms, 4,608 k-points): 61 s on 4 vCPUs (Intel Xeon).", "Together these used 20 vCPU-minutes."]}}